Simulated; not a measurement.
{"formula": "Pd12Cu3Sn", "space_group": "P4/mmm", "property": "Bader charges", "method": {"name": "r²SCAN, with Bader's analysis of the density", "program": "our DFT code", "known_error": "In our tests on over 100 crystals, our DFT code's and VASP's mean charges of an element differed by 0.01 e in the median, and by about 0.3 e at most, in perchlorates, where our DFT code's match a calculation with all the electrons."}, "notes": ["Sites are numbered by element in the order of the structure's list, and are given only where an element's atoms differ by 0.05 e or more.", "A Bader charge is not an oxidation state: in a salt it's usually smaller, and in an alloy it also counts how the atoms share the space.", "Our own script averages the atoms' charges, and gives any maximum of the density on a bond between two like atoms of a non-metal or metalloid to those atoms.", "Electrons between the atoms, as in an electride, count as an atom's unless the density has a maximum there.", "The values leave out spin–orbit coupling."], "values": {"mean_charges_e": {"Pd": -0.15, "Cu": 0.31, "Sn": 0.91}, "charges_of_unlike_sites_e": {"Pd1": -0.09, "Pd2": -0.3, "Pd3": -0.11, "Pd4": -0.11, "Pd5": -0.2}, "mean_basin_volumes_Å3": {"Pd": 15.4, "Cu": 11.3, "Sn": 14.9}}, "structure": {"cell": {"a": 3.902, "c": 15.35}, "sites": [["Pd", "1a", 0, 0, 0], ["Pd", "1b", 0, 0, 0.5], ["Pd", "2g", 0, 0, 0.2437], ["Pd", "4i", 0, 0.5, 0.1217], ["Pd", "4i", 0, 0.5, 0.3674], ["Cu", "1c", 0.5, 0.5, 0], ["Cu", "2h", 0.5, 0.5, 0.2443], ["Sn", "1d", 0.5, 0.5, 0.5]], "relaxed_in": "r²SCAN", "starting_structure": "a calculated one from the Alexandria database"}, "ground_state": {"method": "r²SCAN", "program": "our DFT code", "energy_above_hull_meV_per_atom": 27, "magnetic_order": "none"}, "run_times": {"this_property": ["Our DFT code, r²SCAN single point with Bader charges (16 atoms, 864 k-points): 19 s on 16 vCPUs (AMD EPYC)."]}}